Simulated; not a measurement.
{"formula": "Sc4CN", "space_group": "C2/m", "property": "plasma frequency and Fermi velocity", "method": {"name": "r²SCAN", "program": "The DFT code and BoltzTraP2 26.3.1", "known_error": "In our tests on 28 metals, its plasma frequencies missed the measured ones by 13% in the median and were mostly too high, most of all in the magnets Fe and FeSn, at 1.7 and 2.6 times the measured."}, "notes": ["BoltzTraP2 interpolated the bands from 1429 irreducible k-points. The sums over the Fermi surface are at 300 K, without spin–orbit coupling. The plasma frequency is Drude's, unscreened. All electrons are taken to have one mean free path λ, which isn't calculated. Correlations that make electrons heavier are left out."], "caution": "The crystal's structure or ground state is in some doubt; see the notes after the results.", "values": {"plasma_frequency_eV": 2.92, "rms_fermi_velocity_1e5_m_per_s": 3.38, "resistivity_times_mean_free_path_1e-16_ohm_m2": 19.6, "lowest_plasma_frequency_eV": 1.39, "highest_plasma_frequency_eV": 3.44, "resistivity_times_mean_free_path_along_best_axis_1e-16_ohm_m2": 14.1, "resistivity_times_mean_free_path_along_worst_axis_1e-16_ohm_m2": 85.9}, "structure": {"cell": {"a": 10.98, "b": 3.276, "c": 5.663, "beta": 99.91}, "sites": [["Sc", "4i", 0.1127, 0, 0.3727], ["Sc", "4i", 0.3852, 0, 0.1302], ["C", "2a", 0, 0, 0], ["N", "2d", 0, 0.5, 0.5]], "relaxed_in": "r²SCAN", "starting_structure": "a calculated one from the Alexandria database"}, "ground_state": {"method": "r²SCAN", "program": "dft", "energy_above_hull_meV_per_atom": 7, "magnetic_order": "none"}, "notes_on_the_results": {"notes": ["The plasma frequency is 3.44 eV along c, 3.43 along b and 1.39 normal to the bc plane, with a root mean square of 2.92. On their own k-mesh, these sums have 0.48 states per eV and atom at the Fermi level.", "The resistivity times λ is 14.1 × 10⁻¹⁶ Ω m² along b, 14.2 along c and 85.9 normal to the bc plane, with a harmonic mean of 19.6.", "The remaining notes are on the crystal's structure and ground state.", "The crystal's relaxation moved far from the starting structure."]}, "run_times": {"this_property": ["r²SCAN single point with band energies, 5 runs (6 atoms, 432 k-points): from 14 s (bands at 320 k-points) to 2.1 min (bands at 1,429 k-points) on 4 vCPUs (Intel Xeon), summing to 4.3 min.", "BoltzTraP2, band interpolation and Boltzmann transport, 3 runs (6 atoms, 4 bands): from 3 s (214 irreducible k-points) to 15 s (1,429 irreducible k-points) on 4 vCPUs (AMD EPYC), summing to 21 s.", "Together these used 19 vCPU-minutes."]}}